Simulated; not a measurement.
{"formula": "SnTe2S6", "space_group": "C2/m", "property": "Bader charges", "method": {"name": "r²SCAN+rVV10, with Bader's analysis of the density", "program": "our DFT code", "known_error": "In our tests on over 100 crystals, our DFT code's and VASP's mean charges of an element differed by 0.01 e in the median, and by about 0.3 e at most, in perchlorates, where our DFT code's match a calculation with all the electrons."}, "notes": ["Sites are numbered by element in the order of the structure's list, and are given only where an element's atoms differ by 0.05 e or more.", "A Bader charge is not an oxidation state: in a salt it's usually smaller, and in an alloy it also counts how the atoms share the space.", "Our own script averages the atoms' charges, and gives any maximum of the density on a bond between two like atoms of a non-metal or metalloid to those atoms.", "The values leave out spin–orbit coupling.", "The remaining notes are on the crystal's structure and ground state.", "Without spin–orbit coupling, a narrow gap in r²SCAN+rVV10 of a compound of Sb, Te, Hg or Tl can be too wide as well as too narrow."], "structure": {"cell": {"a": 16.111, "b": 3.753, "c": 7.366, "beta": 100.21}, "sites": [["Sn", "2a", 0, 0, 0], ["Te", "4i", 0.3361, 0, 0.6772], ["S", "4i", 0.1585, 0, 0.0524], ["S", "4i", 0.1547, 0, 0.5658], ["S", "4i", 0.4973, 0, 0.7528]], "relaxed_in": "r²SCAN+rVV10", "starting_structure": "a calculated one from the Alexandria database"}, "values": {"mean_charges_e": {"Sn": 1.67, "Te": 1.25, "S": -0.7}, "charges_of_unlike_sites_e": {"S1": -0.72, "S2": -0.63, "S3": -0.74}, "mean_basin_volumes_Å3": {"Sn": 14.6, "Te": 19.9, "S": 27.4}}, "ground_state": {"method": "r²SCAN+rVV10", "program": "our DFT code", "energy_above_hull_meV_per_atom": 63, "magnetic_order": "none"}, "run_times": {"this_property": ["Our DFT code, r²SCAN+rVV10 single point with Bader charges (9 atoms, 200 k-points): 8 s on 16 vCPUs (AMD EPYC)."]}}